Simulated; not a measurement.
{"formula": "PbGa2NpCl8", "space_group": "P2/m", "property": "refractive index and optical absorption", "method": {"name": "r²SCAN+rVV10 by independent particles, moved to HSE06's gap, without excitons, local fields, phonons or spin–orbit coupling", "program": "dft", "known_error": "We have no test on magnets, and in our tests on 54 other crystals with direct gaps over 1.2 eV, it missed the refractive index measured below the gap by 3% on average."}, "notes": ["In a magnet one shift for all transitions is crude, and those within an ion's own shell, which colour many such crystals, are missing. With Pb and Np, spin–orbit coupling could lower the edge by anything from almost nothing to about 1.2 eV, and no value from this spectrum is corrected for that. If p, d or f levels of Pb and Np form a band edge, spin–orbit coupling mixes them, which can brighten a weak or forbidden transition, though not one that parity forbids, and can shrink the spread between polarisations. r²SCAN+rVV10 misplaces the f levels of Np, so the transitions from or to them are unreliable.", "Spin–orbit coupling, which is left out, splits a partly filled f shell, and may change the gap and this spectrum markedly.", "The onsets share the error of HSE06's gap. We have no test on such magnets, and in our tests on four magnetic dioxides of actinides HSE06 missed the measured gap by 0.3 eV on average.", "The remaining notes are on the crystal's structure and ground state.", "A partly filled 5f shell has several states in r²SCAN, and a calculation can end in one that is up to 0.1 eV per atom above the lowest, with another gap and another ranking of the magnetic orders.", "The ground state's moments on neptunium are the spins alone, without the orbital moments that spin–orbit coupling brings. The real moments on neptunium, and their order, may be quite different, or they may vanish.", "r²SCAN puts the filled 5f levels of neptunium too high and the empty ones too low, so the real gap may be much wider than r²SCAN's, as it was by 1.5 to 2 eV in our tests of three dioxides.", "With spin–orbit coupling a gap in r²SCAN+rVV10 is usually too narrow, so it needn't be nearer the real one than the gap without.", "r²SCAN+rVV10 can choose the wrong magnetic order, or give one to a crystal that really has none."], "caution": "The crystal's structure or ground state is in some doubt; see the notes after the results.", "structure": {"cell": {"a": 6.805, "b": 8.487, "c": 6.37, "beta": 93.83}, "sites": [["Pb", "1a", 0, 0, 0], ["Ga", "2l", 0.5, 0.2371, 0.5], ["Np", "1b", 0, 0.5, 0], ["Cl", "2m", 0.2495, 0, 0.378], ["Cl", "2n", 0.2044, 0.5, 0.3504], ["Cl", "4o", 0.2304, 0.2712, 0.8736]], "relaxed_in": "r²SCAN+rVV10", "starting_structure": "a calculated one from the Alexandria database"}, "values": {"refractive_index_at_long_wavelengths": 2.0, "electronic_permittivity": 3.98, "refractive_index_at_589_nm": 2.29, "refractive_index_at_589_nm_by_polarisation": {"at 42° from a": 2.12, "along b": 2.28, "at 45° from c": 2.47}, "birefringence_at_long_wavelengths": 0.147, "birefringence_at_589_nm": 0.354, "abbe_number": null, "onset_of_direct_absorption_at_1_per_μm_eV": 2.03, "onset_above_band_gap_eV": 0.01, "onset_of_direct_absorption_at_10_per_μm_eV": 4.59, "direct_absorption_at_589_nm_per_μm": 3.8, "efficiency_of_an_ideal_solar_cell_0.5_μm_thick_by_direct_absorption_percent": 20.3}, "ground_state": {"method": "r²SCAN+rVV10", "program": "dft", "energy_above_hull_meV_per_atom": 188, "magnetic_order": "antiferromagnetic", "kind_of_order_is_decided_in_this_method": false}, "notes_on_the_results": {"notes": ["Every transition is moved up by 0.88 eV, which makes the least direct gap 2.02 eV, as in HSE06. That is also its band gap.", "The transition across r²SCAN+rVV10's least direct gap is weak: its Kane energy 2|p|²/m is 0.04 eV, as a mean over polarisations. The first transition at that point whose mean Kane energy is 1 eV or more lies 3.01 eV higher.", "Some polarisation reaches 1 per μm at 2.02 eV, and at 2.16 eV all of them do, a spread of 0.14 eV. The first polarisation lies at 31° from a and the last at 40° from c, 76° apart.", "Up to 9 eV, the mean ε₂, smoothed by 0.1 eV, has peaks of 1.2 at 2.3 eV, 0.42 at 3.5 eV, 0.74 at 4.1 eV and 6.6 at 7.3 eV.", "Light of 589 nm lies above the direct gap, so the index there is the real part of a complex one, which we haven't tested and which can change fast with the wavelength. The mean index doesn't rise from 656 nm to 486, where it is 2.15 and 1.96, so it has no Abbe number.", "Sunlight (AM1.5G) offers 14.1 mA/cm² above the band gap of 2.02 eV, of which a film 500 nm thick on a mirror, with no reflection at its front, absorbs 12.8. With only the radiative loss of a perfect absorber with that gap, a film's efficiency would be 20.3%.", "The remaining notes are on the crystal's structure and ground state.", "The crystal's relaxation moved far from the starting structure.", "The magnetic order is undecided, since the lowest states are too close to rank with confidence.", "The gap depends on the order: in r²SCAN+rVV10 and on the same k-points, another state, with a net moment of 3.0 μB per formula unit, has a gap that is 0.09 eV narrower."]}, "run_times": {"this_property": ["HSE06 single point with band energies, 2 runs (24 atoms, 12 k-points, bands at 5 k-points, spin-polarised): 4.3 to 6.1 min each on 32 vCPUs (AMD EPYC).", "PBEsol+U single point, 2 runs (24 atoms, 6 k-points, spin-polarised): 13 to 40 s each on 4 vCPUs (AMD EPYC).", "PBEsol+U search for the lowest filling of the orbitals (24 atoms, 6 k-points, spin-polarised, light settings): 2.6 min on 4 vCPUs (AMD EPYC).", "r²SCAN+rVV10 single point with independent-particle optics, 2 runs (24 atoms, 60 k-points, spin-polarised): 1.9 min (1 k-point for the optics, 62 empty bands) and 39 min (152 empty bands, k·p interpolation between the k-points) on 16 vCPUs.", "Together these used 17 vCPU-hours."]}}